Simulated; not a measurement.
{"formula": "Ba2Mg5Ag3", "space_group": "Ibam", "property": "relaxed structure and formation energy", "method": {"name": "r²SCAN", "program": "dft", "known_error": "On alloys and other crystals with few anions or none in our tests, it missed measured formation enthalpies by 0.05 eV per atom and volumes by 1.5% on average. Its competing phases and elements may have used any of our builds. Put on one zero, their energies agreed within 0.13 meV per atom in nine of ten, but about one magnetic run in fifty ended in another state."}, "notes": ["A learned potential took the relaxation's first steps, and DFT finished it. No distortion of lower symmetry was looked for, except any that an order of spins or orbitals brings, so the crystal may be unstable against one.", "The hull is built from a list of measured and predicted phases of these elements, in the same method. Most of those were relaxed by a learned potential and then loosely by DFT, which in a few left the potential's cell as it was.", "In our tests the cohesive energies of 22 transition metals missed by 0.4 eV per atom on average, and a compound carries its elements' errors in proportion.", "The states at the Fermi level are averaged over about 0.1 eV.", "A label such as Mg1 counts that element's sites, in the structure's order.", "The formation energy is relative to bcc Ba, hcp Mg and fcc Ag.", "Our list of phases has no other structure of this formula, so none was compared."], "values": {"formation_energy_eV_per_atom": -0.134, "energy_above_hull_meV_per_atom": 65, "cohesive_energy_eV_per_atom": 2.26, "band_gap_eV": 0.0, "states_at_fermi_level_per_eV_per_atom": 0.65, "unenhanced_sommerfeld_coefficient_mJ_per_K2_per_mol_of_atoms": 1.53, "density_g_per_cm3": 4.25, "volume_Å3_per_atom": 28.09, "magnetic_order": "none", "dimensions_of_bonding": 3, "is_polar": false, "nearest_neighbours_Å": {"Mg–Ag": 2.79, "Ba–Ag": 3.56}, "neighbours": {"Ba": "6 Ag at 3.56 to 4.02 Å and 11 Mg at 3.64 to 4.13 Å", "Mg1": "4 Ag at 2.88 Å, 4 Mg (2 at 3.15 and 2 at 3.37 Å) and 4 Ba at 3.95 Å [distorted cuboctahedron]", "Mg2": "2 Ag at 2.79 Å (115° apart), 5 Mg (2 at 3.11, 1 at 3.15 and 2 at 3.37 Å) and 4 Ba (2 at 3.77 and 2 at 3.92 Å)", "Mg3": "3 Ag (2 at 2.81 and 1 at 2.82 Å), 2 Mg at 3.11 Å and 5 Ba at 3.64 to 4.13 Å", "Ag1": "4 Mg at 2.81 Å, 2 Ag at 3.37 Å and 4 Ba at 3.56 Å", "Ag2": "5 Mg (2 at 2.79, 1 at 2.82 and 2 at 2.88 Å) and 4 Ba (2 at 3.67, 1 at 3.73 and 1 at 4.02 Å)"}, "lowest_mixture_of_other_formulas": [{"formula": "BaMg4Ag2", "space_group": "P4_2/mnm", "share_of_atoms": 0.7, "formation_energy_eV_per_atom": -0.191, "structure_is_from": "Alexandria"}, {"formula": "BaMg2Ag", "space_group": "Cmcm", "share_of_atoms": 0.2, "formation_energy_eV_per_atom": -0.19, "structure_is_from": "Alexandria"}, {"formula": "BaAg", "space_group": "Pnma", "share_of_atoms": 0.1, "formation_energy_eV_per_atom": -0.267, "structure_is_from": "the Materials Project"}], "energy_above_that_mixture_meV_per_atom": 65}, "structure": {"cell": {"a": 11.335, "b": 14.715, "c": 6.737}, "sites": [["Ba", "8j", 0.2273, 0.3783, 0], ["Mg", "4a", 0, 0, 0.25], ["Mg", "8g", 0, 0.2139, 0.25], ["Mg", "8j", 0.1065, 0.6285, 0], ["Ag", "4b", 0.5, 0, 0.25], ["Ag", "8j", 0.1456, 0.1122, 0]], "relaxed_in": "r²SCAN", "before_relaxation": {"source": "a calculated one from the Alexandria database", "space_group": "Ibam", "cell": {"a": 11.51, "b": 14.672, "c": 6.729}, "sites": [["Ba", "8j", 0.228, 0.376, 0], ["Mg", "4a", 0, 0, 0.25], ["Mg", "8g", 0, 0.2143, 0.25], ["Mg", "8j", 0.1063, 0.6291, 0], ["Ag", "4b", 0.5, 0, 0.25], ["Ag", "8j", 0.1479, 0.1119, 0]]}}, "notes_on_the_results": {"notes": ["No lower state came from starting with parallel spins."]}, "run_times": {"relaxation_and_ground_state": ["The learned potential PET-MAD, first guess at the structure, which DFT may not use (20 atoms): 13 s on 4 vCPUs (Intel Xeon).", "r²SCAN single point, 2 runs (20 atoms): 29 s (72 k-points, light settings) and 68 s (24 k-points, spin-polarised) on 4 vCPUs (Intel Xeon).", "r²SCAN single point, 3 runs (20 atoms): from 10 s to 49 s (both of those: 72 k-points, spin-polarised, light settings) on 16 vCPUs, summing to 70 s.", "r²SCAN relaxation (20 atoms, 80 k-points, 6 steps): 37 s on 16 vCPUs (Intel Xeon).", "r²SCAN single point with band energies (20 atoms, 96 k-points, bands at 76 k-points): 29 s on 16 vCPUs (Intel Xeon).", "Together these used 44 vCPU-minutes."]}}